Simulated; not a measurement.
{"formula": "Ba2Cu2ZrS5", "space_group": "C2/m", "property": "infrared spectrum", "method": {"name": "r²SCAN, from the harmonic vibrations at Γ and the Born charges", "program": "dft", "known_error": "In our tests of r²SCAN on 200 measured infrared and Raman lines of 41 crystals, half of the frequencies were within 1.6% and nine in ten within 7%, soft ones worst, but no intensity was compared with a measurement."}, "notes": ["By symmetry, the optical modes are 8Ag + 4Bg, seen in Raman spectra alone; and 5Au + 10Bu, seen in infrared spectra alone.", "Only a few kinds of bond are examined in naming a mode's motion, so it may also stretch others.", "The lines are at their harmonic, transverse frequencies. Stability away from Γ wasn't calculated. Intensities are areas, averaged over directions and for a mole of the formula as it's written. A relative one has the largest as 100, and is null where symmetry forbids the line. Brackets give the direction of the field that is absorbed. Only the main shares of the kinetic energy are given.", "The remaining notes are on the crystal's structure and ground state.", "r²SCAN puts Cu's and Ag's filled d levels too high, so such a compound's gap is typically 0.6 to 1.1 eV too narrow, and can close."], "caution": "Some of these results are doubtful; see the notes after them.", "structure": {"cell": {"a": 13.687, "b": 3.954, "c": 9.175, "beta": 116}, "sites": [["Ba", "4i", 0.1784, 0, 0.701], ["Cu", "4i", 0.4496, 0, 0.7099], ["Zr", "2a", 0, 0, 0], ["S", "2d", 0, 0.5, 0.5], ["S", "4i", 0.1423, 0, 0.2995], ["S", "4i", 0.3906, 0, 0.0547]], "relaxed_in": "r²SCAN", "starting_structure": "a calculated one, made by putting other elements into a structure from the Materials Project or the Crystallography Open Database and relaxing it with the learned potential PET-OMat"}, "values": {"infrared_active_lines": 15, "strongest_line_cm-1": 123, "its_intensity_km_per_mol": 1176, "total_intensity_km_per_mol": 4217, "highest_polar_longitudinal_frequency_cm-1": 334, "lines": [{"frequency_cm-1": 50, "symmetry": "Au (∥ b)", "relative_intensity": 21, "raman_active": false, "kinetic_energy": "Zr 73%, Cu 19%"}, {"frequency_cm-1": 65, "symmetry": "Ag", "relative_intensity": null, "raman_active": true, "kinetic_energy": "Ba 78%, Cu 16%"}, {"frequency_cm-1": 70, "symmetry": "Bg", "relative_intensity": null, "raman_active": true, "kinetic_energy": "Cu 52%, Ba 38%"}, {"frequency_cm-1": 70, "symmetry": "Bu (⊥ b)", "relative_intensity": 9, "raman_active": false, "kinetic_energy": "Ba 50%, Cu 25%, S 18%"}, {"frequency_cm-1": 73, "symmetry": "Au (∥ b)", "relative_intensity": 0, "raman_active": false, "kinetic_energy": "Cu 45%, Ba 39%"}, {"frequency_cm-1": 91, "symmetry": "Bg", "relative_intensity": null, "raman_active": true, "kinetic_energy": "Ba 61%, Cu 36%"}, {"frequency_cm-1": 99, "symmetry": "Bu (⊥ b)", "relative_intensity": 18, "raman_active": false, "kinetic_energy": "Ba 50%, S 21%, Cu 21%"}, {"frequency_cm-1": 103, "symmetry": "Ag", "relative_intensity": null, "raman_active": true, "kinetic_energy": "Ba 66%, Cu 28%"}, {"frequency_cm-1": 109, "symmetry": "Ag", "relative_intensity": null, "raman_active": true, "kinetic_energy": "Cu 47%, Ba 45%"}, {"frequency_cm-1": 114, "symmetry": "Bu (⊥ b)", "relative_intensity": 3, "raman_active": false, "kinetic_energy": "Cu 43%, Zr 34%, S 22%"}, {"frequency_cm-1": 123, "symmetry": "Au (∥ b)", "relative_intensity": 100, "raman_active": false, "kinetic_energy": "S 86%"}, {"frequency_cm-1": 127, "symmetry": "Bu (⊥ b)", "relative_intensity": 0, "raman_active": false, "kinetic_energy": "Cu 41%, Zr 33%, S 24%"}, {"frequency_cm-1": 150, "symmetry": "Ag", "relative_intensity": null, "raman_active": true, "kinetic_energy": "Cu 87%"}, {"frequency_cm-1": 191, "symmetry": "Au (∥ b)", "relative_intensity": 21, "raman_active": false, "kinetic_energy": "S 88%"}, {"frequency_cm-1": 204, "symmetry": "Bg", "relative_intensity": null, "raman_active": true, "kinetic_energy": "S 100%"}, {"frequency_cm-1": 206, "symmetry": "Bu (⊥ b)", "relative_intensity": 11, "raman_active": false, "kinetic_energy": "S 77%"}, {"frequency_cm-1": 218, "symmetry": "Ag", "relative_intensity": null, "raman_active": true, "kinetic_energy": "S 87%"}, {"frequency_cm-1": 219, "symmetry": "Bu (⊥ b)", "relative_intensity": 91, "raman_active": false, "kinetic_energy": "S 54%, Zr 43%"}, {"frequency_cm-1": 244, "symmetry": "Bu (⊥ b)", "relative_intensity": 67, "raman_active": false, "kinetic_energy": "S 65%, Zr 30%"}, {"frequency_cm-1": 256, "symmetry": "Ag", "relative_intensity": null, "raman_active": true, "kinetic_energy": "S 98%"}, {"frequency_cm-1": 264, "symmetry": "Bu (⊥ b)", "relative_intensity": 6, "raman_active": false, "kinetic_energy": "S 87%"}, {"frequency_cm-1": 267, "symmetry": "Ag", "relative_intensity": null, "raman_active": true, "kinetic_energy": "S 95%"}, {"frequency_cm-1": 271, "symmetry": "Bg", "relative_intensity": null, "raman_active": true, "kinetic_energy": "S 88%", "motion": "stretches Cu–S"}, {"frequency_cm-1": 274, "symmetry": "Au (∥ b)", "relative_intensity": 8, "raman_active": false, "kinetic_energy": "S 86%", "motion": "stretches Cu–S"}, {"frequency_cm-1": 287, "symmetry": "Bu (⊥ b)", "relative_intensity": 0, "raman_active": false, "kinetic_energy": "S 92%", "motion": "stretches Cu–S"}, {"frequency_cm-1": 317, "symmetry": "Ag", "relative_intensity": null, "raman_active": true, "kinetic_energy": "S 98%"}, {"frequency_cm-1": 332, "symmetry": "Bu (⊥ b)", "relative_intensity": 2, "raman_active": false, "kinetic_energy": "S 91%", "motion": "stretches Cu–S"}]}, "ground_state": {"method": "r²SCAN", "program": "dft", "energy_above_hull_meV_per_atom": 0, "magnetic_order": "none"}, "notes_on_the_results": {"notes": ["The second strongest line, at 219 cm⁻¹, is 91% as strong as the strongest, so a small error could make them change places.", "The Born charges, as means over directions and each element's atoms, are 2.97 for Ba, 0.36 for Cu, 5.22 for Zr and −2.37 for S. A line's dipole needn't follow from the mean Born charges, since their principal values run from 2.53 to 3.81 for Ba, from 0.07 to 0.79 for Cu, from 2.50 to 7.30 for Zr and from −3.57 to −1.53 for S."]}, "run_times": {"this_property": ["r²SCAN DFPT Γ-point phonons, permittivity and Born charges with their ground state (10 atoms, 200 k-points, further k-points of its own for the field's response): 2.1 min on 16 vCPUs (AMD EPYC)."]}}